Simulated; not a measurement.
{"series": "Ions by the loss of Me from GeMe₄₋ₙBrₙ, in the gas", "what_changes": "the number of Me ligands that Br replaces, n", "about": "These values are gathered from the members' own records, and the series may have further members that aren't given here. A pair of members is compared in the methods that have both. The methods disagree on it if two put it in opposite orders, each by more than any stated margin, and it's otherwise too close to tell if one is within that margin. Signs are counted likewise. A percentage is null where the mean size is within the margin. Agreement between methods doesn't show that they're right.", "quantities": [{"quantity": "the threshold at 0 K of dissociative attachment, with the electron on what is lost, in eV", "methods_and_checks": ["A threshold is the least energy that an electron has to bring for the parts at rest, with no barrier or resonance calculated, and a negative one means that the step gives out energy. Single points in PySCF, in a triple-zeta basis with diffuse functions (quadruple zeta for CCSD(T)), on ωB97X-D3(BJ) structures, with a shared spin–orbit shift and, unless the value is vertical, zero-point energy. A member may never have been made. Each ion has the lowest form that any start reached. Other isomers weren't searched for, and may lie lower. Thresholds of attachment aren't checked against measurements."], "members": [{"member": "e⁻ + GeMe4 → GeMe3 + CH3⁻", "ωB97M-V": 3.39, "PBE0-D3(BJ)": 3.42, "r²SCAN-D4": 3.3, "B2GP-PLYP-D3(BJ)": 3.45, "CCSD(T)": 3.43}, {"member": "e⁻ + GeMe3Br → GeMe2Br + CH3⁻", "ωB97M-V": 3.33, "PBE0-D3(BJ)": 3.36, "r²SCAN-D4": 3.23, "B2GP-PLYP-D3(BJ)": 3.39, "CCSD(T)": 3.39}, {"member": "e⁻ + GeMe2Br2 → GeMeBr2 + CH3⁻", "ωB97M-V": 3.24, "PBE0-D3(BJ)": 3.26, "r²SCAN-D4": 3.13, "B2GP-PLYP-D3(BJ)": 3.31, "CCSD(T)": 3.3}, {"member": "e⁻ + GeMeBr3 → GeBr3 + CH3⁻", "ωB97M-V": 3.12, "PBE0-D3(BJ)": 3.14, "r²SCAN-D4": 3.0, "B2GP-PLYP-D3(BJ)": 3.2, "CCSD(T)": 3.2}], "agreement": {"margin": 0.05, "all methods": {"on_each_member's_sign": {"agree": 4, "disagree": 0}, "on_each_pair's_order": {"agree": 5, "disagree": 0, "too_close_to_tell": 1}}, "PBE0-D3(BJ) against ωB97M-V": {"on_each_member's_sign": {"agree": 4, "disagree": 0}, "on_each_pair's_order": {"agree": 6, "disagree": 0}, "mean_difference": 0.025, "mean_absolute_difference_as_percent_of_the_mean_size": 0.8, "mean_absolute_difference_in_changes_between_members_as_percent_of_their_mean_size": 4.4}, "r²SCAN-D4 against ωB97M-V": {"on_each_member's_sign": {"agree": 4, "disagree": 0}, "on_each_pair's_order": {"agree": 6, "disagree": 0}, "mean_difference": -0.105, "mean_absolute_difference_as_percent_of_the_mean_size": 3.2, "mean_absolute_difference_in_changes_between_members_as_percent_of_their_mean_size": 11.1}, "B2GP-PLYP-D3(BJ) against ωB97M-V": {"on_each_member's_sign": {"agree": 4, "disagree": 0}, "on_each_pair's_order": {"agree": 6, "disagree": 0}, "mean_difference": 0.0675, "mean_absolute_difference_as_percent_of_the_mean_size": 2.1, "mean_absolute_difference_in_changes_between_members_as_percent_of_their_mean_size": 7.8}, "CCSD(T) against ωB97M-V": {"on_each_member's_sign": {"agree": 4, "disagree": 0}, "on_each_pair's_order": {"agree": 5, "disagree": 0, "too_close_to_tell": 1}, "mean_difference": 0.06, "mean_absolute_difference_as_percent_of_the_mean_size": 1.8, "mean_absolute_difference_in_changes_between_members_as_percent_of_their_mean_size": 13.3}}}, {"quantity": "the threshold at 0 K of dissociative ionisation, in eV", "methods_and_checks": ["A threshold is the least energy that an electron has to bring for the parts at rest, with no barrier or resonance calculated, and a negative one means that the step gives out energy. Single points in PySCF, in a triple-zeta basis with diffuse functions (quadruple zeta for CCSD(T)), on ωB97X-D3(BJ) structures, with a shared spin–orbit shift and, unless the value is vertical, zero-point energy. A member may never have been made. Each ion has the lowest form that any start reached. Other isomers weren't searched for, and may lie lower. The check that follows covers only the members that are marked as within it. On 16 measured thresholds of dissociative ionisation (of halomethanes, three hydrides and three carbonyls), ωB97M-V is off by a mean of 0.25 eV (2.1%), which passes the limit of 3% that was set beforehand, as do its trends."], "members": [{"member": "e⁻ + GeMe4 → GeMe3⁺ + CH3 + 2 e⁻", "ωB97M-V": 9.68, "PBE0-D3(BJ)": 9.61, "r²SCAN-D4": 9.53, "B2GP-PLYP-D3(BJ)": 9.65, "CCSD(T)": 9.81}, {"member": "e⁻ + GeMe3Br → GeMe2Br⁺ + CH3 + 2 e⁻", "ωB97M-V": 10.22, "PBE0-D3(BJ)": 10.14, "r²SCAN-D4": 10.04, "B2GP-PLYP-D3(BJ)": 10.17, "CCSD(T)": 10.32}, {"member": "e⁻ + GeMe2Br2 → GeMeBr2⁺ + CH3 + 2 e⁻", "ωB97M-V": 10.77, "PBE0-D3(BJ)": 10.68, "r²SCAN-D4": 10.55, "B2GP-PLYP-D3(BJ)": 10.7, "CCSD(T)": 10.82}, {"member": "e⁻ + GeMeBr3 → GeBr3⁺ + CH3 + 2 e⁻", "ωB97M-V": 11.3, "PBE0-D3(BJ)": 11.21, "r²SCAN-D4": 11.07, "B2GP-PLYP-D3(BJ)": 11.21, "CCSD(T)": 11.31}], "agreement": {"margin": 0.05, "all methods": {"on_each_member's_sign": {"agree": 4, "disagree": 0}, "on_each_pair's_order": {"agree": 6, "disagree": 0}}, "PBE0-D3(BJ) against ωB97M-V": {"on_each_member's_sign": {"agree": 4, "disagree": 0}, "on_each_pair's_order": {"agree": 6, "disagree": 0}, "mean_difference": -0.0825, "mean_absolute_difference_as_percent_of_the_mean_size": 0.8, "mean_absolute_difference_in_changes_between_members_as_percent_of_their_mean_size": 1.3}, "r²SCAN-D4 against ωB97M-V": {"on_each_member's_sign": {"agree": 4, "disagree": 0}, "on_each_pair's_order": {"agree": 6, "disagree": 0}, "mean_difference": -0.195, "mean_absolute_difference_as_percent_of_the_mean_size": 1.9, "mean_absolute_difference_in_changes_between_members_as_percent_of_their_mean_size": 5.2}, "B2GP-PLYP-D3(BJ) against ωB97M-V": {"on_each_member's_sign": {"agree": 4, "disagree": 0}, "on_each_pair's_order": {"agree": 6, "disagree": 0}, "mean_difference": -0.06, "mean_absolute_difference_as_percent_of_the_mean_size": 0.6, "mean_absolute_difference_in_changes_between_members_as_percent_of_their_mean_size": 3.7}, "CCSD(T) against ωB97M-V": {"on_each_member's_sign": {"agree": 4, "disagree": 0}, "on_each_pair's_order": {"agree": 6, "disagree": 0}, "mean_difference": 0.0725, "mean_absolute_difference_as_percent_of_the_mean_size": 0.7, "mean_absolute_difference_in_changes_between_members_as_percent_of_their_mean_size": 7.6}}}, {"quantity": "the threshold at 0 K of dissociative attachment, with the electron on what remains, in eV", "methods_and_checks": ["A threshold is the least energy that an electron has to bring for the parts at rest, with no barrier or resonance calculated, and a negative one means that the step gives out energy. Single points in PySCF, in a triple-zeta basis with diffuse functions (quadruple zeta for CCSD(T)), on ωB97X-D3(BJ) structures, with a shared spin–orbit shift and, unless the value is vertical, zero-point energy. A member may never have been made. Each ion has the lowest form that any start reached. Other isomers weren't searched for, and may lie lower. Thresholds of attachment aren't checked against measurements."], "members": [{"member": "e⁻ + GeMe4 → GeMe3⁻ + CH3", "ωB97M-V": 2.22, "PBE0-D3(BJ)": 2.24, "r²SCAN-D4": 2.04, "B2GP-PLYP-D3(BJ)": 2.24, "CCSD(T)": 2.22}, {"member": "e⁻ + GeMe3Br → GeMe2Br⁻ + CH3", "ωB97M-V": 1.24, "PBE0-D3(BJ)": 1.29, "r²SCAN-D4": 1.1, "B2GP-PLYP-D3(BJ)": 1.27, "CCSD(T)": 1.27}, {"member": "e⁻ + GeMe2Br2 → GeMeBr2⁻ + CH3", "ωB97M-V": 0.28, "PBE0-D3(BJ)": 0.32, "r²SCAN-D4": 0.15, "B2GP-PLYP-D3(BJ)": 0.33, "CCSD(T)": 0.33}, {"member": "e⁻ + GeMeBr3 → GeBr3⁻ + CH3", "ωB97M-V": -0.69, "PBE0-D3(BJ)": -0.66, "r²SCAN-D4": -0.84, "B2GP-PLYP-D3(BJ)": -0.64, "CCSD(T)": -0.61}], "agreement": {"margin": 0.05, "all methods": {"on_each_member's_sign": {"agree": 4, "disagree": 0}, "on_each_pair's_order": {"agree": 6, "disagree": 0}}, "PBE0-D3(BJ) against ωB97M-V": {"on_each_member's_sign": {"agree": 4, "disagree": 0}, "on_each_pair's_order": {"agree": 6, "disagree": 0}, "mean_difference": 0.035, "mean_absolute_difference_as_percent_of_the_mean_size": 3.2, "mean_absolute_difference_in_changes_between_members_as_percent_of_their_mean_size": 1.0}, "r²SCAN-D4 against ωB97M-V": {"on_each_member's_sign": {"agree": 4, "disagree": 0}, "on_each_pair's_order": {"agree": 6, "disagree": 0}, "mean_difference": -0.15, "mean_absolute_difference_as_percent_of_the_mean_size": 13.5, "mean_absolute_difference_in_changes_between_members_as_percent_of_their_mean_size": 1.7}, "B2GP-PLYP-D3(BJ) against ωB97M-V": {"on_each_member's_sign": {"agree": 4, "disagree": 0}, "on_each_pair's_order": {"agree": 6, "disagree": 0}, "mean_difference": 0.0375, "mean_absolute_difference_as_percent_of_the_mean_size": 3.4, "mean_absolute_difference_in_changes_between_members_as_percent_of_their_mean_size": 1.1}, "CCSD(T) against ωB97M-V": {"on_each_member's_sign": {"agree": 4, "disagree": 0}, "on_each_pair's_order": {"agree": 6, "disagree": 0}, "mean_difference": 0.04, "mean_absolute_difference_as_percent_of_the_mean_size": 3.6, "mean_absolute_difference_in_changes_between_members_as_percent_of_their_mean_size": 2.7}}}]}